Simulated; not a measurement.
{"formula": "Hf3ZrBi4", "space_group": "Pmmn", "property": "one free layer's structure and bands, and the energy to peel it off the crystal", "method": {"name": "r²SCAN+rVV10", "program": "dft", "known_error": "In our tests its exfoliation energies lay within the wide scatter of measurements for three crystals and 35% under the one measurement for a fourth, and of gapless layers only graphene has been compared, whose work function it put 0.3 eV too low."}, "notes": ["Energies are for each Å² that the layer has in the crystal.", "The layer's values leave out spin–orbit coupling.", "The layer was relaxed with about 14 Å of vacuum between its images, keeping its symmetry, and wasn't tested for distortions or unstable vibrations. Its cell is converged to about 0.3% by its stress, with any steps made between relaxations in fixed cells.", "The space group and the ground state are the bulk crystal's, as are the sizes of the errors in the later notes, though their warnings about the method hold for the layer too."], "caution": "Some of these results are doubtful; see the notes after them.", "values": {"exfoliation_energy_meV_per_Å2": 31.0, "exfoliation_energy_meV_per_atom": 114, "layer_band_gap_eV": 0.0, "layer_states_at_fermi_level_per_eV_per_atom": 0.52, "layer_work_function_eV": 4.56, "layer_magnetic_order": "none", "layer_thickness_between_outermost_nuclei_Å": 4.52, "layer_strain_when_freed_percent": {"least": -1.8, "greatest": -1.7}, "layer_spacing_in_the_crystal_Å": 6.96, "shortest_contact_between_layers_Å": 3.74}, "structure": {"free_layer": {"layer_group_in_its_standard_setting": "pmmn", "cell": {"a": 5.339, "b": 10.671, "gamma": 90.0}, "columns": ["element", "x", "y", "height_Å"], "atoms": [["Hf", 0.25, 0.0005, -0.846], ["Hf", 0.25, 0.4995, -0.846], ["Hf", 0.75, 0.25, -0.828], ["Hf", 0.25, 0.75, 0.828], ["Hf", 0.75, 0.5005, 0.846], ["Hf", 0.75, 0.9995, 0.846], ["Zr", 0.75, 0.75, -0.883], ["Zr", 0.25, 0.25, 0.883], ["Bi", 0.25, 0.75, -2.259], ["Bi", 0.75, 0.0021, -2.242], ["Bi", 0.75, 0.4979, -2.242], ["Bi", 0.25, 0.25, -2.241], ["Bi", 0.75, 0.75, 2.241], ["Bi", 0.25, 0.5021, 2.242], ["Bi", 0.25, 0.9979, 2.242], ["Bi", 0.75, 0.25, 2.259]], "relaxed_in": "r²SCAN+rVV10"}, "bulk_crystal": {"origin_choice": 2, "cell": {"a": 5.432, "b": 10.864, "c": 6.956}, "sites": [["Hf", "2a", 0.25, 0.25, 0.1261], ["Hf", "4e", 0.25, 0.5002, 0.8715], ["Zr", "2b", 0.25, 0.75, 0.1343], ["Bi", "2a", 0.25, 0.25, 0.6854], ["Bi", "2b", 0.25, 0.75, 0.688], ["Bi", "4e", 0.25, 0.0018, 0.3129]], "relaxed_in": "r²SCAN+rVV10", "starting_structure": "a calculated one from the Alexandria database"}}, "ground_state": {"method": "r²SCAN+rVV10", "program": "dft", "energy_above_hull_meV_per_atom": 50, "magnetic_order": "none"}, "notes_on_the_results": {"notes": ["The shortest contact between the crystal's layers is Bi–Bi, which may be partly a chemical bond, unlike those in the van der Waals crystals of our tests."]}, "run_times": {"this_property": ["r²SCAN+rVV10 single point, 10 runs (16 atoms): from 22 s (50 k-points, cell with vacuum) to 55 s (500 k-points) on 16 vCPUs, summing to 6.4 min.", "r²SCAN+rVV10 relaxation in a fixed cell, 5 runs (16 atoms, 50 k-points, cell with vacuum, 5 steps): 17 to 32 s each on 16 vCPUs, summing to 2.3 min.", "r²SCAN+rVV10 single point with band energies (16 atoms, 66 k-points, bands at 78 k-points, cell with vacuum): 2.0 min on 16 vCPUs (Intel Xeon).", "Together these used 2.9 vCPU-hours."]}}